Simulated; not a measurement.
{"formula": "Sr2EuS3", "space_group": "P-3m1", "property": "magnetic ground state among collinear orders", "method": {"name": "r²SCAN+rVV10", "program": "dft", "known_error": "On compounds whose moments are Eu's in our tests, it told rightly whether a magnet has a net moment or is an antiferromagnet in 40 of 65, gave a net moment to 25 of the 51 antiferromagnets, and gave moments to all 6 that have no magnetic order. Its competing phases and elements may have used any of our builds. Put on one zero, their energies agreed within 0.13 meV per atom in nine of ten, but about one magnetic run in fifty ended in another state."}, "notes": ["The moments are spins alone, and a site's is that within a sphere whose radius is about 0.4 of its atom's shortest bond.", "A label such as S2 counts that element's sites, in the structure's order.", "The polarisation is averaged over about 0.1 eV.", "r²SCAN can make the volume of a compound of divalent Eu 5% too small."], "caution": "Some of these results are doubtful; see the notes after them.", "structure": {"cell": {"a": 4.214, "c": 10.342}, "sites": [["Sr", "2d", "1/3", "2/3", 0.3316], ["Eu", "1a", 0, 0, 0], ["S", "1b", 0, 0, 0.5], ["S", "2d", "1/3", "2/3", 0.8386]], "relaxed_in": "r²SCAN+rVV10", "starting_structure": "a calculated one from the Open Quantum Materials Database"}, "values": {"magnetic_order": "ferromagnetic", "kind_of_order_is_decided_in_this_method": false, "net_moment_μB_per_formula_unit": 7.0, "magnetisation_T": 0.51, "site_moments_μB": {"Eu": 6.8, "S2": -0.03}, "spin_polarisation_at_fermi_level_percent": 94, "list_of_orders": [{"order": "parallel spins", "energy_meV_per_magnetic_atom": 0}, {"order": "spins opposed in none of the Eu–Eu pairs at 4.21 Å, none at 7.30 Å and all at 10.34 Å", "energy_meV_per_magnetic_atom": 1.1}, {"order": "spins opposed in 1/3 of the Eu–Eu pairs at 4.21 Å, 2/3 at 7.30 Å and none at 10.34 Å", "energy_meV_per_magnetic_atom": 9.9}, {"order": "spins opposed in 2/3 of the Eu–Eu pairs at 4.21 Å, 2/3 at 7.30 Å and none at 10.34 Å", "energy_meV_per_magnetic_atom": 16.0}]}, "ground_state": {"method": "r²SCAN+rVV10", "program": "dft", "energy_above_hull_meV_per_atom": 12}, "notes_on_the_results": {"notes": ["By their coarse meshes of k-points, the list's energies can be several meV off.", "The magnetic order is undecided, since the lowest states are too close to rank with confidence. One of them has opposed spins and no net moment, and the values are for another.", "This is the lowest state found from ten collinear starts. The list's distances and energies, per Eu, are from rougher runs with fewer k-points, on the structure relaxed from parallel spins. With the full k-points, and relaxed only where that promised a gain, the best other state lies 0.9 meV per Eu higher. The list leaves out further states, from +16.0 up.", "The minority spin has a gap of 2.80 eV, with the Fermi level within 0.05 eV of its upper edge. r²SCAN puts europium's filled 4f states too high, which often closes a gap, and then makes its magnetic order and spin polarisation unreliable. In that functional the crystal's electrons nearly fill whole bands, so the real one may well be a semiconductor.", "r²SCAN+rVV10 can choose the wrong magnetic order in a metal."]}}